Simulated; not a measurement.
{"title": "Solution and diffusion of He in amorphous Ta₂N", "host": "amorphous Ta₂N", "guest": "He", "method": "Plane-wave PAW DFT in VASP 6.6.1, as means over periodic cells of 100 to 120 atoms that learned potentials quenched. The learned potential PET-MAD-S 1.6 mapped the guest's sites and hops. r²SCAN chose among them, and relaxed the lowest site and the highest saddle. PBEsol and RPBE are single points on those structures, scaled to their own volumes of the host, and may themselves prefer others. The searches, relaxations and vibrations used 400 eV, the k-point (¼, ¼, ¼), Gaussian smearing of 0.15 eV and, for most elements, cheaper PAW files. The final single points used 500 eV, a shifted 2×2×2 mesh and smearing of 0.1 eV, extrapolated to none, with the files He_GW, N_GW_new, Ta_pv. Atoms were moved without spin. r²SCAN's final run was repeated from starting moments for the glass alone, and for another structure if that or a rough test of its own gained over 0.01 eV. The lower counts, and the other methods have no spin. r²SCAN favours moments, so a few μB in a cell needn't mean that the real glass is magnetic. The potential's own forces on the glass alone were subtracted from it, and we added weak springs against the glass's rearrangements, which it puts too low. Sites and tops were ranked by DFT's single points, less the potential's estimate of their further relaxation, and it also chose the steps of DFT's relaxations. The highest saddle was converged on DFT's forces, has a negative curvature along its mode, and was relaxed to both sides. The energies of the other sites and tops are r²SCAN's single points at structures that the potential relaxed, and so are too high, and can lie over the converged saddle. The chain's neighbours and jumps are all the potential's, and its sample of places is spread evenly over the potential's ranking.", "lab_check": "This sort of case hasn't been checked against measurements. For H in metallic glasses, the same calculation mostly gave barriers that were too high, by 30 to 80%, and too low a D.", "known_errors": "Six cells with H, O or F were repeated in r²SCAN in four ways: on a 3×3×3 mesh, at 600 eV with more exact PAW files, relaxed on the final settings, and in a second program (our DFT code). The activation energy of diffusion moved by at most 0.08 eV or 6%, and the solution energy by at most 0.03 eV or 14% for H, and 0.11 eV or 3% for O and F. The search can err by more. A harder map, from another seed, changed neither energy in three cells with H. In six with O or F it left the solution energy alone, and changed the activation energy by −7 to +3%, or once by −13% through a fall of the glass's own. In three with Cl it moved the solution energy by −0.9 to +0.2 eV (up to 70%), and the activation energy by −8 to +39%. Relaxing four more sites in DFT gave a lower total energy in 2 of 12 cells with O or F, by 8 and 24% of the activation energy, perhaps through falls of the glass's own. No other guest had these tests. They came before a further search, with the guest in each host atom's place, which a cell names if it had it. Between the cells of one glass, the activation energy of diffusion has a standard deviation of about 15%. The solution energy's is 0.06 eV for H in alloys and 0.2 eV in nitrides and carbides (of a typical 0.4 eV), 0.2 to 0.3 eV for N, O and F (about 10%), 0.3 to 0.4 eV for B, C and Cl (35 to 50%), and 0.2, 0.45 and 0.7 eV for He, S and Ar (about 20%). Br's is 0.7 eV, as large as its typical value. A smaller difference between two hosts may be chance.", "the_host": {"cells": "3 periodic cells with no surface, chosen from four or five for a low energy and no strong Bragg peak, though so small a cell can be partly ordered or demixed. Learned potentials quenched them from the melt (NEP89, under 1 GPa, at about 600 K/ps; PET-MAD-S 1.6 at about 3000 K/ps), with springs to keep hot anions from pairing. The learned PET-MAD-S 1.6 annealed each briefly and kept whichever of 460 or more local disturbances, swaps of unlike atoms among them, lowered it, and r²SCAN relaxed it to about zero stress, in our DFT code, which also gave its density and modulus. Such a glass can still settle further, and a deposited film can be more porous, less pure or crystalline.", "atoms_in_a_cell": {"N": 36, "Ta": 72}, "density_g_cm3": 14.87, "rough_bulk_modulus_GPa": 240.0}, "definitions": "The guest is one added, neutral atom in a cell of fixed size. No atom is taken out, so a slow reaction with the film could end lower. Its solution energy is that of the lowest site found, over the glass and one atom's share of He gas, in the same method. The activation energy of permeation is that of the highest saddle on the lowest chain of hops found that repeats without end, in whichever direction is easiest, from the same zero, and can be negative. That of diffusion is the difference of the two. Both are for a dilute guest that has found the lowest site, with no pores, surfaces or other guests, and none of the three includes vibrations. A chain restores the glass once in each period, so any easier way that leaves it changed, as by trading places with its atoms, is missed. Sites at which the potential shows that the glass has had a fall of its own aren't used. Where DFT still finds that the glass's moves at the site or the saddle lower it without the guest, that energy counts from the lower glass. The guest's own damage can hide such a fall, and none is taken out of the total energies of the chain and the other places. Vibrations are the guest's own, harmonic, with the host held, and at the saddle the two highest count. All three can be real there, since the unstable mode also moves the host. A zero-point term is to be added to its energy. D can be off by several orders of magnitude, and by most when cold. It's the chain's mean squared jump times the quantum harmonic rate from the lowest site over the highest saddle, with no tunnelling, no other sites filled and no other saddles. Its mean over the cells is geometric. A partial volume comes from the rise in pressure and the host's rough bulk modulus, and so does the estimated change at a relaxed volume, which isn't included in any value. Neighbours are at most 15% farther than the nearest atom, or 28% once each distance is divided by the sum of the two covalent radii. atoms_near gives the x, y and z from the guest, in Å, of the atoms within 3.4 Å. Charges are Bader's.", "means_over_the_cells": {"solution_energy_eV": {"r²SCAN": 1.23, "PBEsol": 1.32, "RPBE": 1.36}, "activation_energy_of_permeation_eV": {"r²SCAN": 4.01, "PBEsol": 3.91, "RPBE": 4.14}, "activation_energy_of_diffusion_eV": {"r²SCAN": 2.78, "PBEsol": 2.59, "RPBE": 2.78}, "zero-point_terms_eV": {"r²SCAN": {"solution_energy": 0.08, "activation_energy_of_permeation": 0.09, "activation_energy_of_diffusion": 0.01}}, "log10_of_D_in_m²_per_s": {"25 °C": {"r²SCAN": -53.6, "PBEsol": -50.4, "RPBE": -53.6, "spread": 3.2}, "100 °C": {"r²SCAN": -44.1, "PBEsol": -41.6, "RPBE": -44.1, "spread": 2.6}, "400 °C": {"r²SCAN": -27.3, "PBEsol": -25.9, "RPBE": -27.3, "spread": 1.4}}, "log10_of_the_ideal_gas's_pressure_in_bar_that_half_fills_the_lowest_site": {"25 °C": {"r²SCAN": 27.5, "PBEsol": 29.0, "RPBE": 29.7, "spread": 2.2}, "100 °C": {"r²SCAN": 23.2, "PBEsol": 24.4, "RPBE": 24.9, "spread": 1.8}, "400 °C": {"r²SCAN": 15.5, "PBEsol": 16.2, "RPBE": 16.5, "spread": 1.0}}}, "methods_agree_on_the_sign_of": {"solution_energy": true, "activation_energy_of_permeation": true}, "methods'_spread_as_a_%_of_the_activation_energy_of_diffusion": 7, "by_cell": {"cell 1": {"search": "On the potential, 220 starts, 100 shakes of the lower sites and 232 rough paths gave sites at 60 places over 1 Å apart, and 43 saddles. No saddles were found to join 2 of the paths that were refined, which count by their highest points. In its further search for the lowest site, 1014 starts had the guest in a host atom's place, and that atom in a hole beside it.", "solution_energy_eV": {"r²SCAN": 1.23, "PBEsol": 1.23, "RPBE": 1.31}, "activation_energy_of_permeation_eV": {"r²SCAN": 4.14, "PBEsol": 4.0, "RPBE": 4.28}, "activation_energy_of_diffusion_eV": {"r²SCAN": 2.91, "PBEsol": 2.78, "RPBE": 2.97}, "r²SCAN": {"lowest_site": {"neighbours_Å": "N 2.24, Ta 2.25, N 2.42, N 2.45, N 2.50, Ta 2.81", "charge_e": -0.07, "cell's_moment_μB": {"with_the_guest": 0.0, "glass_alone": 0.0}, "wavenumbers_per_cm": "334, 407, 542", "partial_volume_Å³": 5.9, "estimated_change_at_a_relaxed_volume_eV": -0.04, "host's_largest_move_Å": "N 1.03", "without_the_guest": "the glass relaxes to another state, at +0.08 eV on the searches' settings", "atoms_near": "N 0.33 0.30 -2.20; Ta -1.16 1.04 1.62; N -1.19 -1.26 1.69; N -0.18 2.38 0.51; N -2.39 0.69 -0.23; Ta 0.60 -1.82 -2.05; Ta 1.82 1.70 1.61; Ta -0.23 -2.92 0.52; Ta 2.40 0.63 -1.64; Ta -2.70 -1.31 0.20; Ta -1.59 2.41 -1.10; Ta 0.39 -0.83 3.00; Ta -1.65 -0.31 -2.94; N 2.53 2.25 -0.22"}, "highest_saddle": {"neighbours_Å": "Ta 1.91, Ta 1.95, N 2.13, Ta 2.21", "charge_e": -0.16, "cell's_moment_μB": {"with_the_guest": 0.0, "glass_alone": 0.0}, "wavenumbers_per_cm": "400, 544, 773", "partial_volume_Å³": 5.7, "estimated_change_at_a_relaxed_volume_eV": -0.04, "host's_largest_move_Å": "Ta 0.49", "without_the_guest": "the glass relaxes back", "atoms_near": "Ta -0.63 -1.08 -1.45; Ta 1.77 0.56 -0.62; N 0.92 1.22 1.49; Ta -0.61 -1.14 1.79; Ta -0.99 1.95 1.25; N -0.33 -2.61 0.28; Ta -1.19 1.97 -1.65; N -2.14 0.37 1.90; Ta 1.83 -2.34 0.38; Ta -3.15 0.11 0.09; Ta 2.68 0.04 1.91; N -0.94 0.45 -3.22"}, "total_energies_over_the_lowest_site's_on_the_searches'_settings_eV": {"an_even_sample_of_the_places": [["1 N, 2 Ta", 0.4], ["2 Ta", 1.5], ["2 N, 4 Ta", 2.07], ["4 N, 2 Ta", 2.24], ["2 Ta", 2.43], ["3 Ta", 2.65], ["3 Ta", 2.61], ["3 N, 4 Ta", 3.16], ["4 Ta", 3.25], ["1 N, 4 Ta", 3.7]], "one_period_of_the_chain": [{"from": "3 N, 4 Ta", "site_eV": 0.44, "jump_Å": 4.8, "through": "1 N, 4 Ta", "converged_saddle_eV": 2.93}, {"from": "1 N, 1 Ta", "site_eV": 1.39, "jump_Å": 1.0, "through": "1 N, 4 Ta", "top_eV": 1.82}, {"from": "1 N, 4 Ta", "site_eV": 1.81, "jump_Å": 3.1, "through": "3 Ta", "top_eV": 2.48}, {"from": "1 N, 2 Ta", "site_eV": 1.98, "jump_Å": 3.7, "through": "3 Ta", "top_eV": 2.8}, {"from": "1 N, 1 Ta", "site_eV": 1.55, "jump_Å": 2.3, "through": "2 Ta", "top_eV": 2.18}, {"from": "2 Ta", "site_eV": 2.22, "jump_Å": 1.2, "through": "2 Ta", "top_eV": 2.47}, {"from": "3 Ta", "site_eV": 2.43, "jump_Å": 3.7, "through": "1 N, 3 Ta", "top_eV": 2.59}]}}}, "cell 2": {"search": "On the potential, 220 starts, 100 shakes of the lower sites and 193 rough paths gave sites at 69 places over 1 Å apart, and 37 saddles. No saddles were found to join 4 of the paths that were refined, which count by their highest points. In its further search for the lowest site, 1032 starts had the guest in a host atom's place, and that atom in a hole beside it.", "solution_energy_eV": {"r²SCAN": 1.21, "PBEsol": 1.35, "RPBE": 1.45}, "activation_energy_of_permeation_eV": {"r²SCAN": 4.02, "PBEsol": 3.92, "RPBE": 4.16}, "activation_energy_of_diffusion_eV": {"r²SCAN": 2.81, "PBEsol": 2.58, "RPBE": 2.71}, "r²SCAN": {"lowest_site": {"neighbours_Å": "Ta 1.98, Ta 2.50", "charge_e": -0.08, "cell's_moment_μB": {"with_the_guest": 0.0, "glass_alone": 0.0}, "wavenumbers_per_cm": "325, 449, 636", "partial_volume_Å³": 8.4, "estimated_change_at_a_relaxed_volume_eV": -0.07, "host's_largest_move_Å": "N 2.46", "without_the_guest": "the glass relaxes to another state, at +0.01 eV on the searches' settings", "atoms_near": "Ta -0.20 1.03 -1.68; N 1.33 -1.19 1.56; N -0.06 -2.40 -0.32; Ta -0.83 -1.69 1.63; N -1.97 1.66 -0.08; N -2.37 -0.84 0.62; Ta -1.89 -1.85 -1.16; N -0.76 0.19 2.82; Ta 3.02 -0.11 0.50; N 2.49 -1.46 -1.02; Ta 2.06 2.29 -0.54; N -0.74 -1.07 -2.87; Ta 1.32 0.44 2.84; Ta 0.94 -2.09 -2.25; Ta -0.79 3.01 0.88; Ta -2.51 0.90 1.96"}, "highest_saddle": {"neighbours_Å": "Ta 1.82, Ta 2.05, Ta 2.19", "charge_e": -0.13, "cell's_moment_μB": {"with_the_guest": 0.0, "glass_alone": 0.0}, "wavenumbers_per_cm": "224, 610, 900", "partial_volume_Å³": 6.2, "estimated_change_at_a_relaxed_volume_eV": -0.05, "host's_largest_move_Å": "Ta 0.38", "without_the_guest": "the glass relaxes back", "atoms_near": "Ta -0.47 -1.16 1.32; Ta -0.19 0.01 -2.04; N -0.36 1.93 -0.73; N 0.47 0.83 1.88; Ta 1.68 1.37 -0.28; Ta -1.09 2.30 1.41; Ta 1.45 -2.26 -1.30; Ta -2.31 -1.50 -1.24; Ta -2.67 1.34 -0.72; N 0.46 -3.03 0.28; Ta 2.39 -0.07 2.14"}, "total_energies_over_the_lowest_site's_on_the_searches'_settings_eV": {"an_even_sample_of_the_places": [["2 Ta", 1.41], ["2 N, 2 Ta", 1.91], ["2 N, 2 Ta", 2.0], ["1 N, 2 Ta", 2.12], ["1 N, 3 Ta", 2.4], ["4 Ta", 2.73], ["2 N, 4 Ta", 2.75], ["1 N, 4 Ta", 3.23], ["2 N, 3 Ta", 3.21], ["1 N, 2 Ta", 3.2]], "one_period_of_the_chain": [{"from": "2 Ta", "site_eV": 2.27, "jump_Å": 3.6, "through": "1 N, 3 Ta", "converged_saddle_eV": 2.83}, {"from": "1 N, 2 Ta", "site_eV": 2.63, "jump_Å": 1.1, "through": "1 N, 2 Ta", "top_eV": 2.7}, {"from": "1 N, 2 Ta", "site_eV": 2.57, "jump_Å": 2.1, "through": "1 N, 2 Ta", "converged_saddle_eV": 2.82}, {"from": "1 N, 2 Ta", "site_eV": 2.83, "jump_Å": 0.9, "through": "1 N, 2 Ta", "top_eV": 2.84}, {"from": "1 N, 2 Ta", "site_eV": 2.67, "jump_Å": 1.1, "through": "1 N, 2 Ta", "top_eV": 2.55}, {"from": "1 N, 1 Ta", "site_eV": 1.96, "jump_Å": 3.3, "through": "1 N, 2 Ta", "top_eV": 2.81}, {"from": "1 Ta", "site_eV": 1.73, "jump_Å": 3.9, "through": "1 N, 3 Ta", "top_eV": 2.93}, {"from": "1 N, 1 Ta", "site_eV": 1.07, "jump_Å": 0.9, "through": "3 N, 3 Ta", "top_eV": 1.31}, {"from": "3 N, 2 Ta", "site_eV": 1.33, "jump_Å": 3.5, "through": "1 N, 2 Ta", "rough_path's_top_eV": 2.06}, {"from": "2 N, 2 Ta", "site_eV": 1.62, "jump_Å": 0.5, "through": "3 N, 2 Ta", "top_eV": 1.79}, {"from": "3 N, 2 Ta", "site_eV": 1.29, "jump_Å": 1.1, "through": "1 N, 2 Ta", "top_eV": 2.23}, {"from": "2 Ta", "site_eV": 1.41, "jump_Å": 2.3, "through": "2 N, 2 Ta", "top_eV": 3.02}, {"from": "2 N, 2 Ta", "site_eV": 1.91, "jump_Å": 1.1, "through": "2 N, 1 Ta", "top_eV": 1.86}, {"from": "2 N, 3 Ta", "site_eV": 1.81, "jump_Å": 2.2, "through": "1 N, 3 Ta", "top_eV": 2.59}]}}}, "cell 3": {"search": "On the potential, 220 starts, 100 shakes of the lower sites and 162 rough paths gave sites at 61 places over 1 Å apart, and 19 saddles. Of its 81 minima, 2 weren't used, as the glass there had made a move that, on the potential, also lowers it without the guest. In its further search for the lowest site, 1034 starts had the guest in a host atom's place, and that atom in a hole beside it.", "solution_energy_eV": {"r²SCAN": 1.24, "PBEsol": 1.39, "RPBE": 1.32}, "activation_energy_of_permeation_eV": {"r²SCAN": 3.86, "PBEsol": 3.81, "RPBE": 3.98}, "activation_energy_of_diffusion_eV": {"r²SCAN": 2.61, "PBEsol": 2.42, "RPBE": 2.66}, "r²SCAN": {"lowest_site": {"neighbours_Å": "Ta 2.20, N 2.23, N 2.40, N 2.49, Ta 2.78", "charge_e": -0.08, "cell's_moment_μB": {"with_the_guest": 0.0, "glass_alone": 0.0}, "wavenumbers_per_cm": "348, 407, 529", "partial_volume_Å³": 9.5, "estimated_change_at_a_relaxed_volume_eV": -0.09, "host's_largest_move_Å": "N 0.68", "without_the_guest": "the glass relaxes to another state, at -0.01 eV on the searches' settings", "atoms_near": "Ta -1.33 1.35 1.10; N 1.60 0.84 -1.29; N 1.64 -1.48 0.93; N -0.70 2.33 -0.53; N 0.56 1.71 1.92; Ta 2.77 -0.09 0.02; Ta 0.58 -0.53 2.76; Ta 0.13 1.85 -2.32; Ta -1.73 -0.59 -2.55; Ta -2.31 -1.94 0.98; Ta 1.29 -0.72 -2.81; Ta -0.65 -2.84 -1.28; Ta 1.75 2.67 -0.08; N -3.00 0.04 1.28; Ta 0.35 -2.98 1.57"}, "highest_saddle": {"neighbours_Å": "Ta 1.90, Ta 2.00, Ta 2.30", "charge_e": -0.15, "cell's_moment_μB": {"with_the_guest": 0.0, "glass_alone": 0.0}, "wavenumbers_per_cm": "183, 598, 808", "partial_volume_Å³": 7.8, "estimated_change_at_a_relaxed_volume_eV": -0.07, "host's_largest_move_Å": "Ta 0.26", "without_the_guest": "the glass relaxes back", "atoms_near": "Ta 0.31 -1.21 1.43; Ta 1.72 0.75 -0.70; N -0.36 1.44 -1.62; N -1.43 0.16 1.75; Ta -1.55 1.69 0.04; Ta -1.11 -0.47 -2.18; Ta -2.45 -1.11 0.38; N -1.28 -2.28 -1.14; Ta 2.05 -2.23 -0.77; Ta -0.19 1.52 2.83"}, "total_energies_over_the_lowest_site's_on_the_searches'_settings_eV": {"an_even_sample_of_the_places": [["4 N, 2 Ta", 0.57], ["2 N, 2 Ta", 1.91], ["2 Ta", 1.92], ["1 N, 3 Ta", 1.91], ["2 N, 2 Ta", 2.47], ["1 N, 2 Ta", 2.88], ["1 N, 3 Ta", 3.05], ["1 N, 2 Ta", 2.71], ["3 Ta", 3.04], ["1 N, 3 Ta", 3.61]], "one_period_of_the_chain": [{"from": "2 N, 2 Ta", "site_eV": 1.71, "jump_Å": 2.9, "through": "4 Ta", "converged_saddle_eV": 2.58}, {"from": "3 Ta", "site_eV": 2.46, "jump_Å": 0.4, "saddle": "none on the potential"}, {"from": "2 Ta", "site_eV": 2.42, "jump_Å": 0.7, "through": "3 Ta", "top_eV": 2.55}, {"from": "3 Ta", "site_eV": 2.57, "jump_Å": 2.4, "through": "2 Ta", "top_eV": 2.59}, {"from": "1 N, 3 Ta", "site_eV": 1.91, "jump_Å": 4.3, "through": "1 N, 3 Ta", "top_eV": 2.4}, {"from": "1 N, 1 Ta", "site_eV": 0.12, "jump_Å": 2.8, "through": "1 N, 1 Ta", "top_eV": 1.71}]}}}}, "doubts": ["Some of these results are doubtful; see the notes after them."], "notes_on_the_results": {"doubts": ["In cell 1, the guest at another site set off a fall of the glass's own, of 0.69 eV in r²SCAN on the searches' settings, so this cell isn't fully settled. Counted from that lower glass, the site was less deep. That glass's own saddles weren't calculated, so the activation energies are unsure by about as much as the fall.", "In cell 1, the motion across the highest saddle is chiefly that of the host's atoms, so the guest's own vibrations give a poor prefactor.", "In cell 2, at the lowest site one of the host's N atoms has moved 2.5 Å, to another place. The search can miss lower sites of that sort, and the way to this one wasn't calculated.", "In cell 2, DFT didn't join one of the chain's converged saddles to both sites of its hop, so that hop may have a higher one."]}, "run_times": ["r²SCAN relaxation of the glass alone, in VASP, 3 runs (108 atoms): 477 to 573 s each on 16 vCPUs (AMD EPYC).", "a map of the guest's sites and hops on the learned potential PET-MAD-S 1.6, 3 runs (109 atoms): 1,805 to 4,013 s each on 32 vCPUs (AMD EPYC, Intel Xeon).", "r²SCAN single points, relaxations and vibrations at the guest's sites, in VASP, 6 runs (109 atoms): 524 to 2,853 s each on 32 vCPUs (AMD EPYC, Intel Xeon).", "final r²SCAN single point without spin, in VASP, 10 runs (108 to 109 atoms): 776 to 1,711 s each on 32 vCPUs (AMD EPYC, Intel Xeon).", "final r²SCAN single point with spin, in VASP, 3 runs (108 atoms): 1,871 to 2,558 s each on 32 vCPUs (AMD EPYC).", "r²SCAN single points with and without spin, in VASP, 7 runs (109 atoms): 528 to 668 s each on 16 vCPUs (AMD EPYC, Intel Xeon).", "final PBEsol single point without spin, in VASP, 10 runs (108 to 109 atoms): 353 to 912 s each on 32 vCPUs (AMD EPYC, Intel Xeon).", "final RPBE single point without spin, in VASP, 10 runs (108 to 109 atoms): 403 to 755 s each on 32 vCPUs (AMD EPYC, Intel Xeon).", "r²SCAN relaxation of the glass with its guest taken out, in VASP, 9 runs (108 atoms): 499 to 1,309 s each on 16 vCPUs (AMD EPYC, Intel Xeon).", "r²SCAN single points, saddles and vibrations along the guest's chains of hops, in VASP, 3 runs (109 atoms): 2,809 to 18,835 s each on 32 vCPUs (AMD EPYC, Intel Xeon).", "the guest in the host's atoms' places, on the learned potential PET-MAD-S 1.6, 3 runs (109 atoms): 1,540 to 2,137 s each on 32 vCPUs (AMD EPYC, Intel Xeon).", "r²SCAN single points of the guest's gas or crystal, in VASP (1 atoms): 38 s on 16 vCPUs (Intel Xeon).", "PBEsol single points of the guest's gas or crystal, in VASP (1 atoms): 30 s on 16 vCPUs (AMD EPYC).", "RPBE single points of the guest's gas or crystal, in VASP (1 atoms): 28 s on 16 vCPUs (AMD EPYC)."]}